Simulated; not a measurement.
{"formula": "BaSiN2", "space_group": "Cmce", "property": "Seebeck coefficient against doping and temperature", "of": {"carriers": "electrons"}, "method": {"name": "Boltzmann equation at a constant relaxation time, on HSE06's bands with spin–orbit coupling, as our own script fitted them to its levels and r²SCAN's", "program": "The DFT code and BoltzTraP2 26.3.1"}, "notes": ["BoltzTraP2 interpolated the bands from 251 k-points that symmetry leaves distinct, and misses further points near the edges by about 3 meV.", "Each mass is that of one parabolic band with as many electrons and the same conductivity or Seebeck coefficient.", "The values without an axis are for grains of all orientations side by side.", "While one sign of carrier conducts, the coefficient depends on how the relaxation time changes with energy, and not on its length. The second set of values has scattering in proportion to the density of states, which in doped crystals missed measurements by more, nearly always falling short, and sometimes had the wrong sign.", "Doping only moves the Fermi level in the static crystal's bands, which is crude at 10²¹ per cm³. Phonon drag and polarons are left out, and whether the crystal can be so doped or so heated isn't calculated.", "The remaining notes are on the crystal's structure and ground state.", "The gap in r²SCAN is typically 20 to 30% too narrow, by our tests."], "caution": "Some of these results are doubtful; see the notes after them.", "structure": {"cell": {"a": 5.612, "b": 11.447, "c": 7.594}, "sites": [["Ba", "8f", 0, 0.1639, 0.0639], ["Si", "8f", 0, 0.0487, 0.6402], ["N", "8e", 0.25, 0.4045, 0.25], ["N", "8f", 0, 0.1012, 0.4201]], "relaxed_in": "r²SCAN", "starting_structure": "a measured one from the Crystallography Open Database"}, "values": {"net_doping_per_cm3": [1e+18, 1e+19, 1e+20, 1e+21], "seebeck_coefficient_microvolt_per_K": {"300 K": [-607, -410, -223, -88], "600 K": [-714, -516, -321, -144], "900 K": [-766, -568, -370, -181]}, "seebeck_coefficient_with_scattering_by_density_of_states_microvolt_per_K": {"300 K": [-533, -336, -151, -47], "600 K": [-638, -440, -247, -90], "900 K": [-699, -501, -305, -126]}, "seebeck_coefficient_by_axis_microvolt_per_K": {"a": {"300 K": [-617, -420, -234, -95], "600 K": [-722, -524, -329, -146], "900 K": [-767, -569, -371, -178]}, "b": {"300 K": [-601, -404, -216, -81], "600 K": [-707, -509, -314, -141], "900 K": [-766, -568, -371, -186]}, "c": {"300 K": [-605, -408, -220, -86], "600 K": [-712, -514, -319, -144], "900 K": [-765, -566, -369, -181]}}, "conductivity_over_relaxation_time_1e18_per_ohm_m_s": {"300 K": [0.03, 0.3, 2.9, 24], "600 K": [0.025, 0.25, 2.4, 22], "900 K": [0.021, 0.21, 2.1, 19]}, "conductivity_over_relaxation_time_by_axis_1e18_per_ohm_m_s": {"a": {"300 K": [0.026, 0.26, 2.5, 23], "600 K": [0.023, 0.23, 2.3, 21], "900 K": [0.02, 0.2, 2.0, 18]}, "b": {"300 K": [0.026, 0.26, 2.5, 19], "600 K": [0.02, 0.2, 2.0, 17], "900 K": [0.017, 0.17, 1.7, 15]}, "c": {"300 K": [0.038, 0.38, 3.7, 29], "600 K": [0.031, 0.31, 3.0, 27], "900 K": [0.026, 0.26, 2.6, 23]}}, "fermi_level_above_the_conduction_band_bottom_eV": {"300 K": [-0.12, -0.06, 0.01, 0.12], "600 K": [-0.3, -0.18, -0.06, 0.1], "900 K": [-0.51, -0.33, -0.15, 0.06]}, "conductivity_mass_in_electron_masses": {"300 K": [0.93, 0.94, 0.97, 1.2], "600 K": [1.1, 1.1, 1.2, 1.3], "900 K": [1.4, 1.4, 1.4, 1.5]}, "seebeck_mass_in_electron_masses": {"300 K": [2.4, 2.4, 2.5, 3.1], "600 K": [2.8, 2.8, 2.8, 2.9], "900 K": [2.7, 2.7, 2.8, 2.7]}, "highest_power_factor_over_relaxation_time_1e10_W_per_m_K2_s": {"300 K": 19, "600 K": 45, "900 K": 61}, "doping_at_that_power_factor_per_cm3": {"300 K": 6e+20, "600 K": 8e+20, "900 K": 1e+21}, "seebeck_coefficient_at_that_power_factor_microvolt_per_K": {"300 K": -116, "600 K": -157, "900 K": -181}, "gap_of_these_bands_eV": 4.12}, "ground_state": {"method": "r²SCAN", "program": "dft", "energy_above_hull_meV_per_atom": 0, "magnetic_order": "none"}, "notes_on_the_results": {"notes": ["The bands are r²SCAN's, corrected by a fit to HSE06's own levels at 38 k-points. Near the edges the fit misses a point that is left out of it by about 6 meV, on average.", "The bands have a gap of 4.12 eV, against a gap of 3.42 eV in r²SCAN with spin–orbit coupling.", "Within 0.3 eV of their bottom, the conduction bands have minima at a point near k = (0.21, 0.49, 0) (4 valleys), at a point near k = (0.26, 0.99, 0.1) (2 valleys, 0.08 eV higher) and at a point near k = (0, 0.39, 0) (2 valleys, 0.25 eV higher). Here k is in the reciprocal axes of the conventional cell. Near the conduction band's bottom the fit misses one of HSE06's own levels by 37 meV, so a valley there may be only the fit's, and the electrons' masses and coefficients may be well off. Valleys with a barrier of under 15 meV between them count as one.", "The highest power factor is sought among the dopings of 10¹⁷ to 10²¹ per cm³ that give the coefficient the carriers' own sign, and leave the Fermi level within 0.5 eV of the gap. At 900 K it is still rising at one of those limits."], "on_the_method": {"known_error": "In our only tests with gaps over 1 eV in r²SCAN, on three oxides and TiCoSb, whose gaps reach 2.2 eV, it fell short of all 14 measured coefficients, typically by a third."}}, "run_times": {"this_property": ["r²SCAN+SOC single point with band energies, 6 runs (16 atoms, 45 k-points): from 10 s (bands at 8 k-points) to 35 s (bands at 80 k-points) on 16 vCPUs (AMD EPYC), summing to 2.2 min.", "Gaussian-process model of a hybrid's correction to the bands, 3 runs: 2 to 3 s each on 4 vCPUs (AMD EPYC), summing to 7 s.", "HSE06+SOC single point with band energies, 2 runs (16 atoms, 3×3×3 k-mesh, light settings): 2.1 min (bands at 12 k-points) and 2.9 min (bands at 18 k-points) on 16 vCPUs (AMD EPYC).", "BoltzTraP2, band interpolation and Boltzmann transport (16 atoms, 14 bands, 251 irreducible k-points): 8 s on 4 vCPUs (AMD EPYC).", "BoltzTraP2, band interpolation and search for valleys (16 atoms, 14 bands, 251 irreducible k-points): 3 s on 4 vCPUs (AMD EPYC).", "Together these used 1.9 vCPU-hours."]}}